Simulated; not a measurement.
{"formula": "FeC2O4·2H2O", "space_group": "C2/c", "property": "altermagnetism and spin splitting", "method": {"name": "r²SCAN+U+rVV10 (U = 2.5 eV on Fe)", "program": "dft", "known_error": "Its classing of a given order agreed with a second analysis for all 137 antiferromagnets in our tests, so it is as sure as the calculated order and structure."}, "notes": ["In the calculated order, spins are opposed in half of the Fe–Fe pairs at 4.73 Å and in all at 5.28 Å. The real crystal's pattern can be another.", "The remaining notes are on the crystal's structure and ground state.", "In our tests on oxides, the gap in r²SCAN with a U missed measured ones by 0.5 eV on average, and was about as often too wide as too narrow.", "r²SCAN+U+rVV10 can choose the wrong magnetic order, or give one to a crystal that really has none."], "caution": "The crystal's structure or ground state is in some doubt; see the notes after the results.", "values": {"is_altermagnet": false, "largest_spin_moment_within_a_sphere_μB": 3.5}, "structure": {"cell": {"a": 11.026, "b": 5.555, "c": 9.374, "beta": 124.17}, "sites": [["Fe", "4e", 0, 0.0571, 0.25], ["H", "8f", 0.1729, 0.1575, 0.1445], ["H", "8f", 0.2731, -0.123, 0.8472], ["C", "8f", 0.051, 0.4418, 0.8499], ["O", "8f", 0.0878, 0.3568, 0.4232], ["O", "8f", 0.0882, 0.24, 0.9217], ["O", "8f", 0.1891, 0.0576, 0.2396]], "relaxed_in": "r²SCAN+U+rVV10 (U = 2.5 eV on Fe)", "starting_structure": "a measured one from the Crystallography Open Database"}, "ground_state": {"method": "r²SCAN+U+rVV10", "program": "dft", "energy_above_hull_meV_per_atom": 41, "magnetic_order": "antiferromagnetic"}, "notes_on_the_results": {"notes": ["It isn't an altermagnet, since a translation takes one spin's atoms to the other's, which makes the two spins' bands the same at every k-point. None of the orders that were searched is one.", "The remaining notes are on the crystal's structure and ground state.", "Its volume ends 8% smaller and its cell's a ends 9% shorter than in the measured structure from which it began. The calculation leaves out thermal and zero-point expansion."]}}